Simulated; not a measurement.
{"series": "The ions of HfCl₄₋ₙ(NCO)ₙ, in the gas", "what_changes": "the number of Cl ligands that NCO replaces, n", "about": "These values are gathered from the members' own records, and the series may have further members that aren't given here. A pair of members is compared in the methods that have both. The methods disagree on it if two put it in opposite orders, each by more than any stated margin, and it's otherwise too close to tell if one is within that margin. Signs are counted likewise. A percentage is null where the mean size is within the margin. Agreement between methods doesn't show that they're right.", "quantities": [{"quantity": "the vertical ionisation energy, in eV", "methods_and_checks": ["Single points in PySCF, in a triple-zeta basis with diffuse functions (quadruple zeta for CCSD(T)), on ωB97X-D3(BJ) structures, with a shared spin–orbit shift and, unless the value is vertical, zero-point energy. A member may never have been made. The check that follows covers only the members that are marked as within it. On 24 measured vertical ionisation energies of transition metals' compounds (d⁰ and d¹⁰ halides and oxides, metallocenes and two carbonyls), ωB97M-V is off by a mean of 0.22 eV (2.3%), which passes the limit of 5% that was set beforehand, as do its trends."], "members": [{"member": "HfCl4", "ωB97M-V": 11.99, "PBE0-D3(BJ)": 11.47, "r²SCAN-D4": 11.15, "B2GP-PLYP-D3(BJ)": 11.83, "CCSD(T)": 12.06}, {"member": "HfCl3(NCO)", "ωB97M-V": 11.5, "PBE0-D3(BJ)": 11.12, "r²SCAN-D4": 10.79, "B2GP-PLYP-D3(BJ)": 11.61, "CCSD(T)": 11.55}, {"member": "Hf(NCO)4", "ωB97M-V": 11.18, "PBE0-D3(BJ)": 10.61, "r²SCAN-D4": 10.09, "B2GP-PLYP-D3(BJ)": 10.92}], "agreement": {"margin": 0.05, "all methods": {"on_each_member's_sign": {"agree": 3, "disagree": 0}, "on_each_pair's_order": {"agree": 3, "disagree": 0}}, "PBE0-D3(BJ) against ωB97M-V": {"on_each_member's_sign": {"agree": 3, "disagree": 0}, "on_each_pair's_order": {"agree": 3, "disagree": 0}, "mean_difference": -0.49, "mean_absolute_difference_as_percent_of_the_mean_size": 4.2, "mean_absolute_difference_in_changes_between_members_as_percent_of_their_mean_size": 23.5}, "r²SCAN-D4 against ωB97M-V": {"on_each_member's_sign": {"agree": 3, "disagree": 0}, "on_each_pair's_order": {"agree": 3, "disagree": 0}, "mean_difference": -0.88, "mean_absolute_difference_as_percent_of_the_mean_size": 7.6, "mean_absolute_difference_in_changes_between_members_as_percent_of_their_mean_size": 46.9}, "B2GP-PLYP-D3(BJ) against ωB97M-V": {"on_each_member's_sign": {"agree": 3, "disagree": 0}, "on_each_pair's_order": {"agree": 3, "disagree": 0}, "mean_difference": -0.103, "mean_absolute_difference_as_percent_of_the_mean_size": 1.5, "mean_absolute_difference_in_changes_between_members_as_percent_of_their_mean_size": 45.7}, "CCSD(T) against ωB97M-V": {"on_each_member's_sign": {"agree": 2, "disagree": 0}, "on_each_pair's_order": {"agree": 1, "disagree": 0}, "mean_difference": 0.06, "mean_absolute_difference_as_percent_of_the_mean_size": 0.5, "mean_absolute_difference_in_changes_between_members_as_percent_of_their_mean_size": 4.1}}}, {"quantity": "the adiabatic ionisation energy, in eV", "methods_and_checks": ["Single points in PySCF, in a triple-zeta basis with diffuse functions (quadruple zeta for CCSD(T)), on ωB97X-D3(BJ) structures, with a shared spin–orbit shift and, unless the value is vertical, zero-point energy. A member may never have been made. Each ion has the lowest form that any start reached. Other isomers weren't searched for, and may lie lower. The check that follows covers only the members that are marked as within it. On 23 measured adiabatic ionisation energies of transition metals' compounds (small oxides, carbonyls, Cp compounds and three monofluorides), ωB97M-V is off by a mean of 0.22 eV (2.9%), which passes the limit of 5% that was set beforehand, as do its trends."], "members": [{"member": "HfCl4", "ωB97M-V": 11.42, "PBE0-D3(BJ)": 11.23, "r²SCAN-D4": 11.2, "B2GP-PLYP-D3(BJ)": 11.41, "CCSD(T)": 11.51}, {"member": "HfCl3(NCO)", "ωB97M-V": 11.07, "PBE0-D3(BJ)": 10.96, "r²SCAN-D4": 10.81, "B2GP-PLYP-D3(BJ)": 11.19, "CCSD(T)": 11.12}, {"member": "Hf(NCO)4", "note": "In r²SCAN-D4 the adiabatic ionisation energy is above the vertical one, by up to 0.25 eV in electronic energy, which a method's own lowest structures and states couldn't give. These are single points on ωB97X-D3(BJ)'s, so at least one of the two values is poor there.", "ωB97M-V": 10.77, "PBE0-D3(BJ)": 10.53, "r²SCAN-D4": 10.32, "B2GP-PLYP-D3(BJ)": 10.76}], "agreement": {"margin": 0.05, "all methods": {"on_each_member's_sign": {"agree": 3, "disagree": 0}, "on_each_pair's_order": {"agree": 3, "disagree": 0}}, "PBE0-D3(BJ) against ωB97M-V": {"on_each_member's_sign": {"agree": 3, "disagree": 0}, "on_each_pair's_order": {"agree": 3, "disagree": 0}, "mean_difference": -0.18, "mean_absolute_difference_as_percent_of_the_mean_size": 1.6, "mean_absolute_difference_in_changes_between_members_as_percent_of_their_mean_size": 20.0}, "r²SCAN-D4 against ωB97M-V": {"on_each_member's_sign": {"agree": 3, "disagree": 0}, "on_each_pair's_order": {"agree": 3, "disagree": 0}, "mean_difference": -0.31, "mean_absolute_difference_as_percent_of_the_mean_size": 2.8, "mean_absolute_difference_in_changes_between_members_as_percent_of_their_mean_size": 35.4}, "B2GP-PLYP-D3(BJ) against ωB97M-V": {"on_each_member's_sign": {"agree": 3, "disagree": 0}, "on_each_pair's_order": {"agree": 3, "disagree": 0}, "mean_difference": 0.0333, "mean_absolute_difference_as_percent_of_the_mean_size": 0.4, "mean_absolute_difference_in_changes_between_members_as_percent_of_their_mean_size": 20.0}, "CCSD(T) against ωB97M-V": {"on_each_member's_sign": {"agree": 2, "disagree": 0}, "on_each_pair's_order": {"agree": 1, "disagree": 0}, "mean_difference": 0.07, "mean_absolute_difference_as_percent_of_the_mean_size": 0.6, "mean_absolute_difference_in_changes_between_members_as_percent_of_their_mean_size": 11.4}}}, {"quantity": "the adiabatic electron affinity, in eV", "methods_and_checks": ["Single points in PySCF, in a triple-zeta basis with diffuse functions (quadruple zeta for CCSD(T)), on ωB97X-D3(BJ) structures, with a shared spin–orbit shift and, unless the value is vertical, zero-point energy. A member may never have been made. Each ion has the lowest form that any start reached. Other isomers weren't searched for, and may lie lower. The check that follows covers only the members that are marked as within it. On 36 measured adiabatic electron affinities of transition metals' compounds (mostly oxides and carbonyls, with only two halides), ωB97M-V is off by a mean of 0.20 eV (9.8%), which passes the limit of 12% that was set beforehand, as do its trends."], "members": [{"member": "HfCl4", "ωB97M-V": 1.18, "PBE0-D3(BJ)": 1.12, "r²SCAN-D4": 1.12, "B2GP-PLYP-D3(BJ)": 1.07, "CCSD(T)": 1.14}, {"member": "HfCl3(NCO)", "ωB97M-V": 1.19, "PBE0-D3(BJ)": 1.15, "r²SCAN-D4": 1.14, "B2GP-PLYP-D3(BJ)": 1.11, "CCSD(T)": 1.19}, {"member": "Hf(NCO)4", "ωB97M-V": 1.23, "PBE0-D3(BJ)": 1.2, "r²SCAN-D4": 1.2, "B2GP-PLYP-D3(BJ)": 1.2}], "agreement": {"margin": 0.05, "all methods": {"on_each_member's_sign": {"agree": 3, "disagree": 0}, "on_each_pair's_order": {"agree": 0, "disagree": 0, "too_close_to_tell": 3}}, "PBE0-D3(BJ) against ωB97M-V": {"on_each_member's_sign": {"agree": 3, "disagree": 0}, "on_each_pair's_order": {"agree": 0, "disagree": 0, "too_close_to_tell": 3}, "mean_difference": -0.0433, "mean_absolute_difference_as_percent_of_the_mean_size": 3.6, "mean_absolute_difference_in_changes_between_members_as_percent_of_their_mean_size": null}, "r²SCAN-D4 against ωB97M-V": {"on_each_member's_sign": {"agree": 3, "disagree": 0}, "on_each_pair's_order": {"agree": 0, "disagree": 0, "too_close_to_tell": 3}, "mean_difference": -0.0467, "mean_absolute_difference_as_percent_of_the_mean_size": 3.9, "mean_absolute_difference_in_changes_between_members_as_percent_of_their_mean_size": null}, "B2GP-PLYP-D3(BJ) against ωB97M-V": {"on_each_member's_sign": {"agree": 3, "disagree": 0}, "on_each_pair's_order": {"agree": 0, "disagree": 0, "too_close_to_tell": 3}, "mean_difference": -0.0733, "mean_absolute_difference_as_percent_of_the_mean_size": 6.1, "mean_absolute_difference_in_changes_between_members_as_percent_of_their_mean_size": null}, "CCSD(T) against ωB97M-V": {"on_each_member's_sign": {"agree": 2, "disagree": 0}, "on_each_pair's_order": {"agree": 0, "disagree": 0, "too_close_to_tell": 1}, "mean_difference": -0.02, "mean_absolute_difference_as_percent_of_the_mean_size": 1.7, "mean_absolute_difference_in_changes_between_members_as_percent_of_their_mean_size": null}}}, {"quantity": "the peak of the total cross section for ionisation by electrons, in Å²", "methods_and_checks": ["The binary-encounter-Bethe (BEB) model, on PySCF's Hartree–Fock orbitals with its threshold moved to DFT's ionisation energy, or on G₀W₀'s levels from ωB97X-D3(BJ). Both have core potentials beyond Ne. On 1 measured peak cross section of a transition metal's compound, BEB on Hartree–Fock's levels is off by 0.30 Å² (2.0%), but that is too few to judge."], "members": [{"member": "HfCl4", "BEB on Hartree–Fock's levels": 15.4, "BEB on G₀W₀'s levels": 17.0}, {"member": "HfCl3(NCO)", "BEB on Hartree–Fock's levels": 15.9, "BEB on G₀W₀'s levels": 18.1}, {"member": "Hf(NCO)4", "BEB on Hartree–Fock's levels": 18.8, "BEB on G₀W₀'s levels": 21.6}], "agreement": {"BEB on G₀W₀'s levels against BEB on Hartree–Fock's levels": {"on_each_member's_sign": {"agree": 3, "disagree": 0}, "on_each_pair's_order": {"agree": 3, "disagree": 0}, "mean_difference": 2.2, "mean_absolute_difference_as_percent_of_the_mean_size": 13.2, "mean_absolute_difference_in_changes_between_members_as_percent_of_their_mean_size": 35.3}}}, {"quantity": "the mean static electronic polarisability, in Å³", "methods_and_checks": ["ωB97M-V without its VV10 term, in PySCF, with all electrons in x2c-TZVPPall and diffuse functions. The polarisability is the electronic part alone, from the dipole in small static fields. The check that follows covers only the members that are marked as within it. On 16 measured polarisabilities (of hydrides, halides, three metallocenes and OsO4), ωB97M-V is off by a mean of 0.31 Å³ (3.6%), which passes the limit of 6% that was set beforehand, as do its trends."], "members": [{"member": "HfCl4", "ωB97M-V": 13.9}, {"member": "HfCl3(NCO)", "ωB97M-V": 15.4}, {"member": "Hf(NCO)4", "ωB97M-V": 19.9}]}]}